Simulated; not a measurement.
{"formula": "Ga7BN8", "space_group": "Cm", "property": "Seebeck coefficient against doping and temperature", "of": {"carriers": "holes"}, "method": {"name": "Boltzmann equation at a constant relaxation time, on HSE06's bands with spin–orbit coupling, as our own script fitted them to its levels and r²SCAN's", "program": "The DFT code and BoltzTraP2 26.3.1"}, "notes": ["BoltzTraP2 interpolated the bands from 208 k-points that symmetry leaves distinct, and misses further points near the edges by about 1 meV.", "Each mass is that of one parabolic band with as many holes and the same conductivity or Seebeck coefficient.", "The values without an axis are for grains of all orientations side by side. In so low a symmetry the axes are the conductivity's principal ones, which are found anew at each doping and temperature.", "While one sign of carrier conducts, the coefficient depends on how the relaxation time changes with energy, and not on its length. The second set of values has scattering in proportion to the density of states, which in doped crystals missed measurements by more, nearly always falling short, and sometimes had the wrong sign.", "Doping only moves the Fermi level in the static crystal's bands, which is crude at 10²¹ per cm³. Phonon drag and polarons are left out, and whether the crystal can be so doped or so heated isn't calculated.", "The remaining notes are on the crystal's structure and ground state.", "The gap in r²SCAN is typically 20 to 30% too narrow, by our tests."], "caution": "Some of these results are doubtful; see the notes after them.", "structure": {"cell": {"a": 10.127, "b": 6.215, "c": 7.377, "beta": 133.1}, "sites": [["Ga", "2a", 0, 0, 0], ["Ga", "2a", 0.0972, 0, 0.6761], ["Ga", "2a", 0.5184, 0, 0.0025], ["Ga", "4b", 0.2661, 0.2506, 0.5136], ["Ga", "4b", 0.3446, 0.2446, 0.1737], ["B", "2a", 0.5934, 0, 0.6744], ["N", "2a", 0.3287, 0, 0.0038], ["N", "2a", 0.4301, 0, 0.6711], ["N", "2a", 0.792, 0, 0.9683], ["N", "2a", 0.9101, 0, 0.6752], ["N", "4b", 0.0777, 0.2775, 0.5267], ["N", "4b", 0.1548, 0.2452, 0.1754]], "relaxed_in": "r²SCAN", "starting_structure": "an ordered model of a disordered alloy, made by putting other elements into a structure from the Materials Project or the Crystallography Open Database and relaxing it with the learned potential PET-OMat"}, "values": {"net_doping_per_cm3": [1e+18, 1e+19, 1e+20, 1e+21], "seebeck_coefficient_microvolt_per_K": {"300 K": [615, 417, 226, 84], "600 K": [715, 517, 321, 146], "900 K": [771, 573, 376, 189]}, "seebeck_coefficient_with_scattering_by_density_of_states_microvolt_per_K": {"300 K": [552, 356, 175, 56], "600 K": [656, 458, 265, 106], "900 K": [715, 517, 321, 145]}, "seebeck_coefficient_by_axis_microvolt_per_K": {"best conducting": {"300 K": [606, 409, 220, 81], "600 K": [708, 510, 315, 142], "900 K": [766, 568, 371, 186]}, "second": {"300 K": [618, 420, 227, 83], "600 K": [713, 515, 319, 145], "900 K": [769, 571, 374, 188]}, "third": {"300 K": [622, 425, 234, 90], "600 K": [725, 527, 331, 153], "900 K": [779, 581, 384, 194]}}, "conductivity_over_relaxation_time_1e18_per_ohm_m_s": {"300 K": [0.017, 0.17, 1.7, 17], "600 K": [0.017, 0.17, 1.7, 18], "900 K": [0.018, 0.18, 1.8, 18]}, "conductivity_over_relaxation_time_by_axis_1e18_per_ohm_m_s": {"best conducting": {"300 K": [0.02, 0.2, 2.0, 19], "600 K": [0.019, 0.19, 1.9, 19], "900 K": [0.019, 0.19, 1.9, 19]}, "second": {"300 K": [0.018, 0.18, 1.8, 18], "600 K": [0.018, 0.18, 1.8, 18], "900 K": [0.018, 0.18, 1.8, 18]}, "third": {"300 K": [0.013, 0.13, 1.4, 15], "600 K": [0.015, 0.15, 1.5, 16], "900 K": [0.016, 0.16, 1.6, 16]}}, "fermi_level_below_the_valence_band_top_eV": {"300 K": [-0.11, -0.05, 0.01, 0.14], "600 K": [-0.29, -0.17, -0.04, 0.12], "900 K": [-0.49, -0.31, -0.12, 0.09]}, "conductivity_mass_in_electron_masses": {"300 K": [1.6, 1.6, 1.6, 1.6], "600 K": [1.6, 1.6, 1.6, 1.6], "900 K": [1.6, 1.6, 1.6, 1.6]}, "seebeck_mass_in_electron_masses": {"300 K": [2.6, 2.6, 2.6, 3.0], "600 K": [2.8, 2.8, 2.8, 2.9], "900 K": [2.9, 2.9, 2.9, 2.9]}, "highest_power_factor_over_relaxation_time_1e10_W_per_m_K2_s": {"300 K": 12, "600 K": 38, "900 K": 64}, "doping_at_that_power_factor_per_cm3": {"300 K": 1e+21, "600 K": 1e+21, "900 K": 1e+21}, "seebeck_coefficient_at_that_power_factor_microvolt_per_K": {"300 K": 84, "600 K": 146, "900 K": 189}, "with_a_coefficient_of_at_least_100_microvolt_per_K": {"highest_power_factor_over_relaxation_time_1e10_W_per_m_K2_s": {"300 K": 12}, "doping_at_that_power_factor_per_cm3": {"300 K": 7e+20}, "seebeck_coefficient_at_that_power_factor_microvolt_per_K": {"300 K": 101}}, "gap_of_these_bands_eV": 3.4}, "ground_state": {"method": "r²SCAN", "program": "dft", "energy_above_hull_meV_per_atom": 136, "magnetic_order": "none"}, "notes_on_the_results": {"notes": ["The bands are r²SCAN's, corrected by a fit to HSE06's own levels at 40 k-points. Near the edges the fit misses a point that is left out of it by about 2 meV, on average.", "The bands have a gap of 3.40 eV, against a gap of 2.54 eV in r²SCAN with spin–orbit coupling.", "Within 0.3 eV of their top, the valence bands have maxima at Γ (one valley, shared by 2 bands) and at Γ (one valley, 0.11 eV lower).", "The highest power factor is sought among the dopings of 10¹⁷ to 10²¹ per cm³ that give the coefficient the carriers' own sign, and leave the Fermi level within 0.5 eV of the gap. At 300, 600 and 900 K it is still rising at one of those limits. At 300 K its coefficient is under 100 μV/K in size, so the carriers' own conduction of heat would leave a poor thermoelectric."], "on_the_method": {"known_error": "In our only tests with gaps over 1 eV in r²SCAN, on three oxides and TiCoSb, whose gaps reach 2.2 eV, it fell short of all 14 measured coefficients, typically by a third."}}, "run_times": {"this_property": ["r²SCAN+SOC single point with band energies, 4 runs (16 atoms, 63 k-points): from 14 s (bands at 10 k-points) to 40 s (bands at 108 k-points) on 16 vCPUs (AMD EPYC), summing to 2.0 min.", "Gaussian-process model of a hybrid's correction to the bands, 3 runs: 2 s each on 4 vCPUs (AMD EPYC), summing to 6 s.", "HSE06+SOC single point with band energies, 2 runs (16 atoms, 3×3×3 k-mesh, light settings): 2.8 min (bands at 12 k-points) and 3.9 min (bands at 18 k-points) on 16 vCPUs (AMD EPYC).", "BoltzTraP2, band interpolation and Boltzmann transport (16 atoms, 14 bands, 208 irreducible k-points): 10 s on 4 vCPUs (AMD EPYC).", "BoltzTraP2, band interpolation and search for valleys (16 atoms, 14 bands, 208 irreducible k-points): 5 s on 4 vCPUs (AMD EPYC).", "Together these used 2.3 vCPU-hours."]}}